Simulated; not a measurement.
{"material": "amorphous Ag₅Se₉₅", "family": "infrared chalcogenide glasses", "design": {"base": "Se", "second": "Ag", "second_percent": 5, "third": null, "third_percent": 0, "fourth": null, "fourth_percent": 0}, "nominal_atomic_percent": {"Ag": 5.0, "Se": 95.0}, "method": "One cell of this glass, which learned potentials quenched from the melt and DFT then relaxed. One cell's values scatter about the glass's. The melts were cooled under a load, which was chosen to bring six trial glasses near their measured densities. So fast a quench leaves more disorder than a real glass has, and the composition may really crystallise or unmix. VASP then calculated the cells in r²SCAN+rVV10 at one k-point, without spin. A cell counts as relaxed if no force is over 0.15 eV/Å. A learned potential proposes how the ions follow a strain or a field, and directions in which it slides are pinned. That can leave one cell's modulus a fifth too high. The moduli are Voigt's averages, an upper bound. Neighbours are counted within 0.4 Å of the sum of their covalent radii but not across four-membered rings, and their means are over the atoms. The mean bond length averages each kind of bond's median. The formation energy is from the elements' crystals and molecules, whose runs had their own cutoff and k-meshes, with no correction. The electrons' responses are plain r²SCAN's. The spectrum is of independent electrons on a finer mesh, with the empty bands raised by HSE06's shift. Tauc's line is fitted where α is 100,000 to 400,000 per cm. The index is at 1550 nm, from that spectrum alone. The index leaves out the defects' absorption, below the Tauc gap or under 0.25 eV in r²SCAN. A nearly gapless cell's index can be a fifth from the others'.", "check_against_measurements": {"summary": "Against measurements on chalcogenide films and glasses, this method's mean error, and its root-mean-square error in a change, were: density 3% low and 4% (32 cases, and 1 with no value); Young's modulus 14% low and 20% (32 cases); index 7% high and 11% (18 cases); dielectric constant κ 4% high and 24% (8 cases, and 2 with no value); Tauc gap 22% low and 29% (27 cases). Over amorphous materials of all sorts, they were 1% high and 2% for 50 bond lengths, and 1% high and 13% for 53 coordination numbers. Between like materials the Tauc gap did no better than predicting no change. There were too few cases to judge dielectric constant κ. No formation energy or thermal conductivity was compared.", "properties": {"density": {"bar": "met", "least_change_taken_as_resolved": "10%"}, "Young's modulus": {"bar": "missed, with an error in a change of 20%, against a bar of 13% and 44% for predicting no change", "least_change_taken_as_resolved": "22%"}, "refractive index": {"bar": "missed, with an error in a change of 11%, against a bar of 3.5% and 22% for predicting no change", "least_change_taken_as_resolved": "13%"}, "mean bond length": {"bar": "missed, with an error in a change of 2.7% among films, against a bar of 2% and 22% for predicting no change", "least_change_taken_as_resolved": "4%"}, "mean coordination number": {"bar": "missed, with an error in a change of 13% (15% among films), against a bar of 10% and 69% for predicting no change", "least_change_taken_as_resolved": "17%"}}, "failed": {"Tauc gap, between like materials": "an error in a change of 29%, against a bar of 9% and 24% for predicting no change"}}, "atoms_in_the_cell": {"Ag": 4, "Se": 93}, "density_g_per_cm3": 4.506, "youngs_modulus_gpa": 15.336, "mean_coordination": 2.165, "mean_bond_length_angstrom": 2.39, "formation_energy_ev_per_atom": 0.1, "refractive_index": 3.124, "tauc_gap_ev": 1.095, "bulk_modulus_gpa": 12.618, "shear_modulus_gpa": 5.91, "hse06_gap_between_levels_at_gamma_ev": 0.283, "failures": ["It gave no response to a field. Its gap in r²SCAN is under 0.25 eV, which is too narrow for a finite field."], "structure_from_the_learned_potential": {"cubic_cell_side_angstrom": 13.93, "positions_angstrom": {"Ag": [[12.071, 7.371, 3.199], [11.344, 1.931, 7.917], [4.684, 0.459, 3.922], [13.203, 12.583, 13.171]], "Se": [[7.492, 8.264, 5.024], [2.771, 6.517, 10.453], [0.324, 7.589, 13.093], [7.324, 4.187, 1.826], [12.328, 8.901, 13.244], [9.087, 2.731, 8.9], [4.402, 6.6, 2.438], [4.696, 8.962, 2.995], [11.682, 11.2, 3.631], [9.07, 10.328, 12.455], [4.599, 7.08, 9.133], [11.343, 5.517, 12.32], [2.71, 13.806, 6.565], [5.48, 13.318, 9.376], [1.956, 12.679, 0.732], [13.241, 4.607, 1.075], [3.601, 0.805, 9.666], [11.454, 0.748, 4.1], [11.049, 7.692, 0.859], [13.442, 7.046, 5.34], [13.332, 9.932, 2.565], [9.228, 1.485, 0.376], [9.744, 13.126, 0.548], [2.24, 0.991, 0.202], [4.65, 4.205, 0.045], [4.87, 9.472, 9.173], [10.596, 10.549, 10.65], [3.228, 9.62, 12.207], [5.405, 3.89, 9.99], [9.908, 5.898, 3.692], [7.758, 8.325, 1.075], [1.193, 2.243, 4.066], [12.284, 10.911, 7.298], [0.398, 0.21, 6.531], [8.706, 13.56, 9.925], [3.568, 5.304, 5.752], [5.768, 9.483, 0.964], [2.322, 11.705, 11.585], [5.924, 13.212, 0.85], [10.846, 12.861, 10.647], [0.328, 4.38, 4.922], [1.117, 5.814, 8.963], [6.07, 2.717, 6.57], [12.893, 2.273, 1.293], [6.94, 4.781, 11.456], [11.706, 6.489, 8.715], [8.507, 13.822, 6.258], [13.129, 8.256, 9.664], [3.13, 7.641, 6.001], [13.854, 1.449, 13.247], [5.868, 0.399, 6.298], [13.068, 1.196, 9.788], [4.737, 11.104, 6.026], [4.379, 11.759, 3.831], [11.067, 13.853, 6.24], [1.48, 7.816, 4.362], [7.667, 8.652, 11.596], [1.003, 2.567, 10.389], [1.376, 10.841, 3.615], [1.483, 5.113, 1.733], [7.999, 3.147, 5.259], [1.785, 3.61, 8.437], [9.389, 9.821, 2.194], [11.113, 9.865, 5.576], [7.186, 9.351, 9.389], [11.553, 3.248, 11.762], [1.046, 13.046, 2.928], [3.236, 2.338, 5.137], [9.145, 7.72, 6.646], [0.048, 11.267, 11.199], [0.078, 9.399, 7.866], [4.682, 1.162, 1.435], [7.933, 6.344, 8.111], [2.039, 8.87, 0.149], [5.535, 12.168, 11.405], [8.073, 11.453, 3.181], [7.479, 2.214, 3.128], [10.919, 3.125, 4.146], [5.35, 5.424, 4.182], [6.911, 13.613, 12.725], [9.505, 4.987, 1.576], [2.384, 4.318, 13.553], [0.108, 13.252, 8.755], [4.32, 2.224, 11.364], [7.547, 10.556, 5.356], [8.462, 12.258, 7.961], [5.66, 6.103, 12.948], [9.388, 4.535, 7.497], [11.92, 13.015, 1.351], [10.21, 6.494, 10.495], [9.458, 2.235, 12.047], [12.238, 3.797, 5.982], [2.625, 11.41, 7.078]]}}, "structure_relaxed_by_dft": {"cubic_cell_side_angstrom": 14.204, "positions_angstrom": {"Ag": [[12.487, 7.735, 3.258], [11.037, 1.633, 8.282], [4.32, 0.325, 4.422], [13.638, 13.433, 13.197]], "Se": [[7.716, 8.477, 5.211], [2.097, 6.91, 10.064], [0.243, 7.611, 13.397], [7.899, 4.629, 1.82], [12.514, 8.964, 13.664], [9.006, 2.882, 9.224], [4.49, 6.925, 2.358], [4.821, 9.281, 2.574], [11.996, 11.3, 3.622], [9.131, 10.448, 12.142], [4.405, 7.143, 9.998], [11.786, 5.473, 12.482], [2.757, 13.924, 6.883], [5.082, 13.502, 9.942], [2.068, 12.849, 1.118], [13.768, 4.674, 1.054], [3.2, 0.683, 10.382], [11.806, 0.421, 4.505], [11.377, 7.629, 0.974], [13.798, 7.076, 5.392], [13.691, 10.04, 2.51], [9.419, 1.592, 0.331], [10.064, 13.539, 0.479], [2.59, 0.865, 0.644], [5.054, 4.119, 0.295], [4.544, 9.504, 9.456], [10.765, 11.181, 10.543], [3.012, 9.695, 12.44], [4.937, 3.993, 10.254], [10.73, 5.899, 3.816], [8.046, 8.459, 0.954], [1.231, 2.172, 4.099], [12.603, 11.117, 7.328], [0.503, 0.151, 6.664], [8.378, 13.955, 10.176], [4.21, 5.942, 5.908], [6.12, 9.654, 0.618], [2.094, 11.849, 12.062], [6.156, 13.369, 1.144], [10.641, 13.484, 10.833], [0.327, 4.392, 4.978], [1.405, 5.741, 8.12], [6.25, 3.276, 6.497], [13.278, 2.378, 1.294], [6.853, 4.621, 11.456], [11.918, 6.627, 8.946], [8.371, 0.1, 6.42], [13.105, 8.52, 9.905], [3.285, 8.079, 5.857], [0.229, 1.626, 13.573], [5.84, 0.977, 6.557], [13.19, 1.347, 9.848], [5.069, 11.374, 6.131], [4.848, 12.145, 3.96], [10.943, 13.903, 6.56], [1.55, 7.746, 4.291], [8.125, 8.783, 10.871], [0.768, 2.866, 10.479], [1.343, 10.837, 3.872], [1.731, 5.118, 1.819], [8.299, 3.42, 5.295], [1.957, 3.492, 8.563], [9.602, 9.948, 2.176], [11.422, 10.091, 5.559], [6.831, 9.524, 9.015], [11.825, 3.178, 12.024], [1.13, 13.11, 3.333], [3.353, 2.582, 4.908], [9.386, 7.822, 6.818], [14.014, 11.535, 11.616], [14.177, 9.554, 8.132], [4.829, 0.998, 1.891], [8.085, 6.446, 8.203], [1.997, 8.811, 0.164], [5.426, 12.29, 11.898], [8.301, 11.553, 3.17], [7.841, 2.644, 3.078], [11.415, 2.749, 4.441], [5.744, 5.972, 4.055], [6.863, 13.752, 13.168], [10.265, 4.883, 1.807], [2.76, 4.096, 14.061], [0.006, 13.65, 8.939], [4.148, 2.283, 11.782], [7.899, 10.79, 5.452], [8.091, 12.775, 8.179], [5.939, 5.918, 13.204], [9.569, 4.585, 7.764], [12.248, 13.426, 1.195], [10.507, 6.466, 10.791], [9.631, 2.388, 12.243], [12.747, 3.536, 6.218], [2.787, 11.535, 6.886]]}}, "run_times": ["melt and quench on the learned potential PET-MAD-S 1.6, 6 runs (97 to 101 atoms): 6,574 to 6,935 s each on 4 vCPUs (AMD EPYC).", "r²SCAN+rVV10 relaxation in VASP, 6 runs (97 to 101 atoms): 639 to 2,932 s each on 16 vCPUs (AMD EPYC, Intel Xeon).", "a step, with no result, 4 runs: 59 to 132 s each on 16 vCPUs (Intel Xeon).", "r²SCAN+rVV10 elastic constants in VASP, 6 runs (97 to 101 atoms): 693 to 1,993 s each on 16 vCPUs (AMD EPYC, Intel Xeon).", "HSE06 levels in VASP, 4 runs (97 to 101 atoms): 177 to 238 s each on 16 vCPUs (Intel Xeon).", "r²SCAN optical spectrum in VASP, 4 runs (97 to 101 atoms): 424 to 930 s each on 16 vCPUs (AMD EPYC, Intel Xeon)."]}